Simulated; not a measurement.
{"formula": "PtZn3", "space_group": "Pmmn", "property": "optical response and colour of a metal", "method": {"name": "r²SCAN", "program": "dft", "known_error": "In our tests on 21 metals, its reflectance near 633 nm missed the measured one by 4 percentage points in the median, but by 19 to 28 in copper, TiN and AuAl₂, and in an earlier test by 38 in VN."}, "notes": ["The spectrum is that of independent particles, without local fields or spin–orbit coupling. The free electrons' damping isn't calculated, but taken as 0.1 eV. The transitions between bands are smeared by 0.1 eV, and their lifetimes, which would smooth peaks and dips, are left out.", "A reflectance is a flat surface's at normal incidence, and the colour is that of its mirror reflection in daylight. They and ε are means over polarisations. The film is free-standing and has that mean ε, and the sunlight is AM1.5G. The sphere is far smaller than the wavelength, and a value for a range is a mean over photon energy. The dip is the lowest clear local minimum from 390 to 750 nm, and its place is only rough.", "The lowest plasmon is taken as the first energy at which ε₁ rises through zero with an ε₂ under 2, or under 5 if that zero is sharp. The strongest peak of energy loss can lie far higher. Over 8 eV ε₁ often grazes zero, so the plasmon can be many eV wide, and another zero could have counted. Its energy hasn't been tested against measurement."], "caution": "The crystal's structure or ground state is in some doubt; see the notes after the results.", "values": {"unscreened_plasma_energy_of_free_electrons_eV": 6.84, "least_unscreened_plasma_energy_over_polarisations_eV": 5.75, "polarisation_of_plasmon_and_onset": "along a", "lowest_plasmon_eV": 14.43, "interband_onset_eV": null, "reflectance_percent": {"450 nm": 43, "550 nm": 67, "633 nm": 73, "650 nm": 74}, "permittivity_at_633_nm": {"ε1": -14, "ε2": 13}, "dip_in_reflectance": {"wavelength_nm": 440, "reflectance_percent": 42}, "interband_ε2": {"0.5 eV": 50, "0.75 eV": 45, "1 eV": 42, "1.25 eV": 30, "1.5 eV": 24, "2 eV": 12, "3 eV": 12, "5 eV": 7.0}, "plasmonic_quality_−ε1/ε2_at_633_nm": 1.1, "colour_CIELAB": {"L*": 85, "a*": 0, "b*": 20, "C*": 20}, "sunlight_absorbed_by_an_opaque_piece_percent": 29, "daylight_through_a_10_nm_film_percent": 36, "width_of_hyperbolic_range_eV": 0.0, "absorption_of_a_small_sphere_in_water_um2_per_um3": {"400 to 700 nm": 22, "700 to 1350 nm": 3.0}, "mean_interband_ε2_from_800_to_2500_nm": 37}, "structure": {"origin_choice": 2, "cell": {"a": 4.372, "b": 5.333, "c": 4.813}, "sites": [["Pt", "2a", 0.25, 0.25, 0.1759], ["Zn", "2b", 0.25, 0.75, 0.139], ["Zn", "4e", 0.25, 0.0057, 0.6636]], "relaxed_in": "r²SCAN", "starting_structure": "a calculated one from the Alexandria database"}, "ground_state": {"method": "r²SCAN", "program": "dft", "energy_above_hull_meV_per_atom": 16, "magnetic_order": "none"}, "notes_on_the_results": {"notes": ["The free electrons' plasma energy is 6.84 eV (8.4 along a, 5.7 along b and 6.0 along c). The plasmon is given for light polarised along a, where the crystal conducts best. With the transitions between bands, the lowest plasmon lies at 14.43 eV, where that polarisation's ε₁ rises through zero and ε₂, with the free electrons' part, is 1.4.", "Up to 8 eV, the mean ε₂ of the transitions between bands has a local peak of 13 at 3.3 eV. For light polarised along a, the ε₂ of the transitions between bands is already over 1 at 0.3 eV, the lowest energy that is looked at, so no onset is given. A clear window, in which it stays under 1 just above the plasmon, is looked for only where the plasmon lies under 5 eV.", "At 633 nm, by axis, ε is −16 + 8.2i along a, −17 + 16i along b and −9.1 + 16i along c. Depending on the polarisation, it reflects 81% along a, 75% along b and 64% along c, a contrast of 17 points.", "Between 0.5 and 5 eV, a small sphere of it in water absorbs with its most prominent peak at 2.59 eV, where its cross-section for each volume is 33 μm² per μm³ and ε is −3.4 + 6.7i for the polarisation that absorbs most. By 5 eV that cross-section has risen further, to 76. The sphere's plasmon needs ε₁ near −3.5 and a small ε₂.", "From 2.51 eV to 3.24 eV, ε₁ is negative for one polarisation and positive for another. But to count as hyperbolic it has to be larger in size than ε₂ in both, and no such range is 0.05 eV wide. Within that stretch it comes nearest at 2.85 eV, where ε is −1.3 + 8.0i along a, 1.4 + 9.3i along b and 1.4 + 13i along c.", "The remaining notes are on the crystal's structure and ground state.", "The crystal lies 16 meV per atom above another structure of this formula, one from the Materials Project in space group I4/mmm."]}, "run_times": {"this_property": ["r²SCAN single point with independent-particle optics (8 atoms, 504 k-points, 252-point k-mesh for the optics, 102 bands, k·p interpolation between the k-points): 85 s on 4 vCPUs (AMD EPYC)."]}}